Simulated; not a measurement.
{"formula": "Hf2ZnC", "space_group": "R-3m", "property": "electric field gradients and quadrupole couplings", "method": {"name": "r²SCAN", "program": "dft", "known_error": "In our tests on 74 crystals, 83 quadrupole couplings of various elements lay typically 10% from the measured ones, and within 25% four times in five, though small ones can be far off."}, "notes": ["The gradients are for atoms at rest. Vzz is the tensor's principal value of largest size. A coupling is the size of eQVzz/h, for the isotope's tabulated quadrupole moment Q (Stone, IAEA, INDC(NDS)-0833, 2021).", "Spin–orbit coupling is left out, which can move the gradients at and beside Hf. In our tests it moved some heavy elements' by next to nothing, and Bi's in Bi₂Se₃ by over half."], "caution": "Some of these results are doubtful; see the notes after them.", "structure": {"cell": {"a": 3.261, "c": 20.846}, "sites": [["Hf", "6c", 0, 0, 0.2274], ["Zn", "3a", 0, 0, 0], ["C", "3b", 0, 0, 0.5]], "relaxed_in": "r²SCAN", "starting_structure": "a calculated one from the Alexandria database"}, "values": {"sites": {"Hf": {"Vzz_1e21_V_per_m2": 13.4, "asymmetry": 0.0, "isotope": "177Hf", "quadrupole_coupling_size_MHz": 1092, "highest_NQR_line_MHz": 234}, "Zn": {"Vzz_1e21_V_per_m2": -9.37, "asymmetry": 0.0, "Vzz_axis": "along c", "isotope": "67Zn", "quadrupole_coupling_size_MHz": 27.6, "highest_NQR_line_MHz": 8.29}, "C": {"Vzz_1e21_V_per_m2": 0.18, "asymmetry": 0.0}}}, "ground_state": {"method": "r²SCAN", "program": "dft", "energy_above_hull_meV_per_atom": 57, "magnetic_order": "none"}, "notes_on_the_results": {"notes": ["At Hf and C, a coarser mesh of k-points may change the gradient by up to a quarter, or by 0.04 × 10²¹ V/m² where it is small.", "The remaining notes are on the crystal's structure and ground state.", "Another structure of this formula, one from Alexandria in space group Cmcm, lies 41 meV per atom below the crystal."]}, "run_times": {"this_property": ["r²SCAN single point with electric field gradients (4 atoms, 17,150 k-points): 26 s on 16 vCPUs (Intel Xeon).", "r²SCAN single point with electric field gradients (4 atoms, 6,250 k-points): 40 s on 4 vCPUs (Intel Xeon).", "Together these used 9.6 vCPU-minutes."]}}